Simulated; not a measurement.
{"material": "amorphous Nd₀.₆Hf₀.₄O₁.₇ on GaN", "family": "amorphous insulators on GaN and silicon carbide", "design": {"channel": "GaN", "host": "Nd", "guest": "Hf", "share": 0.4, "nitrogen": 0}, "what": "one periodic stack of amorphous Nd₀.₆Hf₀.₄O₁.₇ and GaN(0001), with two interfaces", "formula": "Ga120Hf15Nd22H18N120O72", "method": "Quenched from the melt with the learned potential PET-MAD, and partly relaxed in r²SCAN (our DFT code) with the channel's inner planes held. The barriers use this stack's line-up, HSE06 edges for the channel, and dielectric-dependent PBE0 edges for the vibrating glass. The channel is two mirrored halves, whose backs are capped with hydrogen and face each other across a gap.", "check_against_measurements": {"summary": "Barriers for holes were compared with 18 photoemission values from three groups, mostly of simple oxides on GaN. A change of insulator within one group's values was 0.63 eV off, against 1.03 eV for predicting no change, but among the metal oxides alone it was hardly better than predicting no change. Barriers for electrons failed the same check (1.6 eV off, no better than no change), and oxynitrides, the interface's own dipole and the other properties are unchecked.", "properties": {"barrier for holes": {"bar": "missed, with an error in a change of 0.63 eV, where 0.5 was allowed and predicting no change gives 1.03", "least_change_taken_as_resolved": "0.65 eV"}}, "failed": {"barrier for electrons": "an error in a change of 1.63 eV, against a bar of 0.50 and 1.60 for predicting no change"}}, "known_limit": "Against 12 measured cases on GaN and SiC, ten of this method's conduction edges were within about 0.8 eV, as often high as low. MgO's was about 3 eV too low, and that of an oxide of Al and Ti 1.5 eV too high. So a change in the barrier for electrons between insulators was no better than predicting none. Where our DFT code holds a lanthanide's 4f shell in the core, it uses pslibrary's PAW files with an added f projector. That projector was set by agreement with VASP, so a repeat in VASP isn't wholly independent.", "caveats": ["The learned potential treated Nd as La. DFT has Nd with its 4f shell in the core, so the edges leave out any 4f levels.", "By our own rule, a cell is partly crystallised if its cations' strongest Bragg peak is over half a perfect crystal's. Glassy ones have 0.15 to 0.4 of it, and some lie between.", "The hybrid's gaps of these glasses can miss those of real films by about 2 eV either way. Silica's is 9.9 eV against a measured 8.9 (Afanas'ev and Stesmans, 2000), and MgO's barriers on GaN are 2.3 eV for holes and 0.1 for electrons, against a measured 1.2 and 2.8 (Supardan and colleagues, 2019)."], "quench_ps": 13.8, "partly_crystallised": false, "strongest_bragg_peak_of_the_cations": 0.495, "barriers_ev": {"electrons": 1.732, "holes": 0.828}, "r2scan_gap_at_one_k_point_ev": 2.293, "largest_force_left_ev_angstrom": 0.073, "structure_from_learned_potential": {"lattice_angstrom": [[9.567, 5.524, 0.0], [-9.567, 5.524, 0.0], [0.0, 0.0, 46.299]], "sites_fractional": [["Ga", 0.9975, 0.4962, 0.597], ["Ga", 0.1696, 0.8363, 0.6072], ["Ga", 0.9988, 0.9938, 0.6087], ["Ga", 0.1656, 0.3341, 0.6083], ["Ga", 0.3356, 0.667, 0.5963], ["Ga", 0.3364, 0.1626, 0.6079], ["Ga", 0.4943, 0.4942, 0.6061], ["Ga", 0.6615, 0.8214, 0.6081], ["Ga", 0.5057, 0.9998, 0.6074], ["Ga", 0.6669, 0.3317, 0.6069], ["Ga", 0.8359, 0.6661, 0.6022], ["Ga", 0.8317, 0.1618, 0.6079], ["N", 0.166, 0.666, 0.592], ["N", 0.337, 0.9973, 0.5925], ["N", 0.1663, 0.1661, 0.5947], ["N", 0.3294, 0.4966, 0.5912], ["N", 0.5029, 0.8326, 0.5913], ["N", 0.4993, 0.3299, 0.5926], ["N", 0.6634, 0.6594, 0.5916], ["N", 0.8307, 0.9932, 0.5942], ["N", 0.6697, 0.1669, 0.5925], ["N", 0.8322, 0.4963, 0.59], ["N", 0.0047, 0.8349, 0.5914], ["N", 0.9992, 0.3293, 0.5922], ["Ga", 0.1664, 0.6689, 0.5479], ["Ga", 0.3346, 0.0006, 0.5505], ["Ga", 0.1667, 0.1656, 0.5514], ["Ga", 0.3329, 0.4967, 0.5487], ["Ga", 0.5039, 0.8368, 0.5489], ["Ga", 0.4997, 0.3322, 0.5504], ["Ga", 0.6654, 0.6661, 0.5498], ["Ga", 0.8334, 0.9988, 0.5512], ["Ga", 0.6674, 0.1671, 0.5505], ["Ga", 0.8305, 0.4988, 0.5481], ["Ga", 0.0013, 0.8351, 0.5497], ["Ga", 0.9997, 0.3296, 0.5493], ["N", 0.0, 0.5, 0.5361], ["N", 0.1667, 0.8333, 0.5361], ["N", 0.0, 0.0, 0.5361], ["N", 0.1667, 0.3333, 0.5361], ["N", 0.3333, 0.6667, 0.5361], ["N", 0.3333, 0.1667, 0.5361], ["N", 0.5, 0.5, 0.5361], ["N", 0.6667, 0.8333, 0.5361], ["N", 0.5, 0.0, 0.5361], ["N", 0.6667, 0.3333, 0.5361], ["N", 0.8333, 0.6667, 0.5361], ["N", 0.8333, 0.1667, 0.5361], ["Ga", 0.0, 0.5, 0.4938], ["Ga", 0.1667, 0.8333, 0.4938], ["Ga", 0.0, 0.0, 0.4938], ["Ga", 0.1667, 0.3333, 0.4938], ["Ga", 0.3333, 0.6667, 0.4938], ["Ga", 0.3333, 0.1667, 0.4938], ["Ga", 0.5, 0.5, 0.4938], ["Ga", 0.6667, 0.8333, 0.4938], ["Ga", 0.5, 0.0, 0.4938], ["Ga", 0.6667, 0.3333, 0.4938], ["Ga", 0.8333, 0.6667, 0.4938], ["Ga", 0.8333, 0.1667, 0.4938], ["N", 0.1667, 0.6667, 0.48], ["N", 0.3333, 1.0, 0.48], ["N", 0.1667, 0.1667, 0.48], ["N", 0.3333, 0.5, 0.48], ["N", 0.5, 0.8333, 0.48], ["N", 0.5, 0.3333, 0.48], ["N", 0.6667, 0.6667, 0.48], ["N", 0.8333, 1.0, 0.48], ["N", 0.6667, 0.1667, 0.48], ["N", 0.8333, 0.5, 0.48], ["N", 0.0, 0.8333, 0.48], ["N", 1.0, 0.3333, 0.48], ["Ga", 0.1667, 0.6667, 0.4377], ["Ga", 0.3333, 1.0, 0.4377], ["Ga", 0.1667, 0.1667, 0.4377], ["Ga", 0.3333, 0.5, 0.4377], ["Ga", 0.5, 0.8333, 0.4377], ["Ga", 0.5, 0.3333, 0.4377], ["Ga", 0.6667, 0.6667, 0.4377], ["Ga", 0.8333, 1.0, 0.4377], ["Ga", 0.6667, 0.1667, 0.4377], ["Ga", 0.8333, 0.5, 0.4377], ["Ga", 0.0, 0.8333, 0.4377], ["Ga", 1.0, 0.3333, 0.4377], ["N", 0.0, 0.5, 0.4239], ["N", 0.1667, 0.8333, 0.4239], ["N", 0.0, 0.0, 0.4239], ["N", 0.1667, 0.3333, 0.4239], ["N", 0.3333, 0.6667, 0.4239], ["N", 0.3333, 0.1667, 0.4239], ["N", 0.5, 0.5, 0.4239], ["N", 0.6667, 0.8333, 0.4239], ["N", 0.5, 0.0, 0.4239], ["N", 0.6667, 0.3333, 0.4239], ["N", 0.8333, 0.6667, 0.4239], ["N", 0.8333, 0.1667, 0.4239], ["Ga", 0.0, 0.5, 0.3816], ["Ga", 0.1667, 0.8333, 0.3816], ["Ga", 0.0, 0.0, 0.3816], ["Ga", 0.1667, 0.3333, 0.3816], ["Ga", 0.3333, 0.6667, 0.3816], ["Ga", 0.3333, 0.1667, 0.3816], ["Ga", 0.5, 0.5, 0.3816], ["Ga", 0.6667, 0.8333, 0.3816], ["Ga", 0.5, 0.0, 0.3816], ["Ga", 0.6667, 0.3333, 0.3816], ["Ga", 0.8333, 0.6667, 0.3816], ["Ga", 0.8333, 0.1667, 0.3816], ["N", 0.1667, 0.6667, 0.3678], ["N", 0.3333, 1.0, 0.3678], ["N", 0.1667, 0.1667, 0.3678], ["N", 0.3333, 0.5, 0.3678], ["N", 0.5, 0.8333, 0.3678], ["N", 0.5, 0.3333, 0.3678], ["N", 0.6667, 0.6667, 0.3678], ["N", 0.8333, 1.0, 0.3678], ["N", 0.6667, 0.1667, 0.3678], ["N", 0.8333, 0.5, 0.3678], ["N", 0.0, 0.8333, 0.3678], ["N", 1.0, 0.3333, 0.3678], ["H", 0.3333, 1.0, 0.3458], ["H", 0.1667, 0.1667, 0.3458], ["H", 0.3333, 0.5, 0.3458], ["H", 0.5, 0.8333, 0.3458], ["H", 0.6667, 0.6667, 0.3458], ["H", 0.6667, 0.1667, 0.3458], ["H", 0.8333, 0.5, 0.3458], ["H", 0.0, 0.8333, 0.3458], ["H", 1.0, 0.3333, 0.3458], ["Ga", 0.0109, 0.5028, 0.0022], ["Ga", 0.1677, 0.8321, 0.0011], ["Ga", 0.0026, 0.9949, 0.9986], ["Ga", 0.1738, 0.3332, 0.001], ["Ga", 0.3398, 0.6718, 0.0009], ["Ga", 0.3359, 0.1644, 0.9989], ["Ga", 0.5041, 0.5045, 0.0006], ["Ga", 0.6753, 0.8393, 0.0021], ["Ga", 0.5127, 0.0042, 0.9978], ["Ga", 0.6677, 0.3329, 0.0017], ["Ga", 0.8348, 0.6665, 0.9995], ["Ga", 0.8416, 0.1717, 0.0004], ["N", 0.1734, 0.6699, 0.0152], ["N", 0.3411, 0.0002, 0.0122], ["N", 0.1693, 0.1632, 0.0131], ["N", 0.3388, 0.5032, 0.0141], ["N", 0.5071, 0.8375, 0.0139], ["N", 0.5001, 0.3353, 0.0137], ["N", 0.6699, 0.6683, 0.014], ["N", 0.8422, 0.005, 0.0141], ["N", 0.6722, 0.1687, 0.0141], ["N", 0.8389, 0.501, 0.013], ["N", 0.0003, 0.8304, 0.0145], ["N", 0.0078, 0.3345, 0.0147], ["Ga", 0.1677, 0.6674, 0.0568], ["Ga", 0.335, 0.0004, 0.0553], ["Ga", 0.1667, 0.1656, 0.0557], ["Ga", 0.3341, 0.5005, 0.0563], ["Ga", 0.5007, 0.8344, 0.0561], ["Ga", 0.4993, 0.3334, 0.0561], ["Ga", 0.6672, 0.6667, 0.0563], ["Ga", 0.8354, 0.0012, 0.0562], ["Ga", 0.667, 0.1661, 0.0561], ["Ga", 0.8343, 0.5007, 0.0559], ["Ga", 0.9998, 0.8332, 0.0562], ["Ga", 0.0008, 0.333, 0.0566], ["N", 0.0, 0.5, 0.0699], ["N", 0.1667, 0.8333, 0.0699], ["N", 0.0, 0.0, 0.0699], ["N", 0.1667, 0.3333, 0.0699], ["N", 0.3333, 0.6667, 0.0699], ["N", 0.3333, 0.1667, 0.0699], ["N", 0.5, 0.5, 0.0699], ["N", 0.6667, 0.8333, 0.0699], ["N", 0.5, 0.0, 0.0699], ["N", 0.6667, 0.3333, 0.0699], ["N", 0.8333, 0.6667, 0.0699], ["N", 0.8333, 0.1667, 0.0699], ["Ga", 0.0, 0.5, 0.1122], ["Ga", 0.1667, 0.8333, 0.1122], ["Ga", 0.0, 0.0, 0.1122], ["Ga", 0.1667, 0.3333, 0.1122], ["Ga", 0.3333, 0.6667, 0.1122], ["Ga", 0.3333, 0.1667, 0.1122], ["Ga", 0.5, 0.5, 0.1122], ["Ga", 0.6667, 0.8333, 0.1122], ["Ga", 0.5, 0.0, 0.1122], ["Ga", 0.6667, 0.3333, 0.1122], ["Ga", 0.8333, 0.6667, 0.1122], ["Ga", 0.8333, 0.1667, 0.1122], ["N", 0.1667, 0.6667, 0.126], ["N", 0.3333, 1.0, 0.126], ["N", 0.1667, 0.1667, 0.126], ["N", 0.3333, 0.5, 0.126], ["N", 0.5, 0.8333, 0.126], ["N", 0.5, 0.3333, 0.126], ["N", 0.6667, 0.6667, 0.126], ["N", 0.8333, 1.0, 0.126], ["N", 0.6667, 0.1667, 0.126], ["N", 0.8333, 0.5, 0.126], ["N", 0.0, 0.8333, 0.126], ["N", 1.0, 0.3333, 0.126], ["Ga", 0.1667, 0.6667, 0.1683], ["Ga", 0.3333, 1.0, 0.1683], ["Ga", 0.1667, 0.1667, 0.1683], ["Ga", 0.3333, 0.5, 0.1683], ["Ga", 0.5, 0.8333, 0.1683], ["Ga", 0.5, 0.3333, 0.1683], ["Ga", 0.6667, 0.6667, 0.1683], ["Ga", 0.8333, 1.0, 0.1683], ["Ga", 0.6667, 0.1667, 0.1683], ["Ga", 0.8333, 0.5, 0.1683], ["Ga", 0.0, 0.8333, 0.1683], ["Ga", 1.0, 0.3333, 0.1683], ["N", 0.0, 0.5, 0.1821], ["N", 0.1667, 0.8333, 0.1821], ["N", 0.0, 0.0, 0.1821], ["N", 0.1667, 0.3333, 0.1821], ["N", 0.3333, 0.6667, 0.1821], ["N", 0.3333, 0.1667, 0.1821], ["N", 0.5, 0.5, 0.1821], ["N", 0.6667, 0.8333, 0.1821], ["N", 0.5, 0.0, 0.1821], ["N", 0.6667, 0.3333, 0.1821], ["N", 0.8333, 0.6667, 0.1821], ["N", 0.8333, 0.1667, 0.1821], ["Ga", 0.0, 0.5, 0.2244], ["Ga", 0.1667, 0.8333, 0.2244], ["Ga", 0.0, 0.0, 0.2244], ["Ga", 0.1667, 0.3333, 0.2244], ["Ga", 0.3333, 0.6667, 0.2244], ["Ga", 0.3333, 0.1667, 0.2244], ["Ga", 0.5, 0.5, 0.2244], ["Ga", 0.6667, 0.8333, 0.2244], ["Ga", 0.5, 0.0, 0.2244], ["Ga", 0.6667, 0.3333, 0.2244], ["Ga", 0.8333, 0.6667, 0.2244], ["Ga", 0.8333, 0.1667, 0.2244], ["N", 0.1667, 0.6667, 0.2382], ["N", 0.3333, 1.0, 0.2382], ["N", 0.1667, 0.1667, 0.2382], ["N", 0.3333, 0.5, 0.2382], ["N", 0.5, 0.8333, 0.2382], ["N", 0.5, 0.3333, 0.2382], ["N", 0.6667, 0.6667, 0.2382], ["N", 0.8333, 1.0, 0.2382], ["N", 0.6667, 0.1667, 0.2382], ["N", 0.8333, 0.5, 0.2382], ["N", 0.0, 0.8333, 0.2382], ["N", 1.0, 0.3333, 0.2382], ["H", 0.3333, 1.0, 0.2602], ["H", 0.1667, 0.1667, 0.2602], ["H", 0.3333, 0.5, 0.2602], ["H", 0.5, 0.8333, 0.2602], ["H", 0.6667, 0.6667, 0.2602], ["H", 0.6667, 0.1667, 0.2602], ["H", 0.8333, 0.5, 0.2602], ["H", 0.0, 0.8333, 0.2602], ["H", 1.0, 0.3333, 0.2602], ["O", 0.7177, 0.8938, 0.7423], ["O", 0.8774, 0.4002, 0.881], ["O", 0.7677, 0.7707, 0.8077], ["Nd", 0.1273, 0.3183, 0.7388], ["O", 0.1954, 0.2099, 0.8591], ["O", 0.1195, 0.8816, 0.7043], ["O", 0.0004, 0.9732, 0.649], ["O", 0.894, 0.0678, 0.908], ["O", 0.5994, 0.5041, 0.759], ["O", 0.6872, 0.2141, 0.8405], ["Nd", 0.7766, 0.8025, 0.8605], ["Nd", 0.6595, 0.5509, 0.6695], ["O", 0.0055, 0.9166, 0.8425], ["O", 0.0085, 0.1182, 0.7108], ["Nd", 0.0936, 0.5966, 0.8705], ["O", 0.7814, 0.5654, 0.8498], ["Hf", 0.2481, 0.4936, 0.812], ["Hf", 0.9943, 0.7837, 0.6705], ["O", 0.4606, 0.4844, 0.6449], ["O", 0.1492, 0.7841, 0.8378], ["O", 0.5271, 0.9888, 0.6457], ["O", 0.356, 0.4091, 0.7069], ["Hf", 0.9076, 0.2251, 0.8801], ["O", 0.1482, 0.952, 0.9081], ["Nd", 0.8266, 0.3292, 0.6774], ["Nd", 0.7595, 0.9665, 0.6762], ["O", 0.5846, 0.8485, 0.8461], ["O", 0.2994, 0.625, 0.8461], ["O", 0.9038, 0.3349, 0.7542], ["Nd", 0.6857, 0.0907, 0.7512], ["O", 0.3363, 0.6728, 0.9612], ["O", 0.6482, 0.3309, 0.9623], ["Nd", 0.3199, 0.5651, 0.675], ["O", 0.6393, 0.3926, 0.9067], ["O", 0.8318, 0.1402, 0.7968], ["Nd", 0.5229, 0.3264, 0.801], ["O", 0.3476, 0.0696, 0.8056], ["O", 0.593, 0.826, 0.9119], ["Nd", 0.936, 0.8961, 0.7354], ["O", 0.1384, 0.4808, 0.7078], ["Hf", 0.4948, 0.3404, 0.9392], ["O", 0.1664, 0.3598, 0.6475], ["Nd", 0.2395, 0.0015, 0.8605], ["O", 0.8434, 0.1814, 0.9607], ["Nd", 0.7955, 0.4784, 0.7447], ["Nd", 0.323, 0.8194, 0.8037], ["Hf", 0.6603, 0.703, 0.9353], ["O", 0.0147, 0.6458, 0.9137], ["O", 0.0639, 0.3544, 0.9082], ["Nd", 0.5985, 0.7176, 0.7758], ["O", 0.7265, 0.165, 0.9044], ["O", 0.7965, 0.4367, 0.7965], ["Hf", 0.1904, 0.4985, 0.94], ["O", 0.8169, 0.668, 0.9593], ["O", 0.9414, 0.5946, 0.693], ["Nd", 0.8398, 0.3987, 0.9329], ["O", 0.8529, 0.6555, 0.6407], ["O", 0.8255, 0.7826, 0.6919], ["O", 0.3342, 0.1423, 0.6474], ["O", 0.1091, 0.3278, 0.7887], ["O", 0.1689, 0.8236, 0.6466], ["Hf", 0.4465, 0.7403, 0.8777], ["Hf", 0.9306, 0.3616, 0.7994], ["Hf", 0.7223, 0.0286, 0.9336], ["O", 0.9477, 0.7007, 0.7575], ["O", 0.6975, 0.121, 0.7019], ["O", 0.0193, 0.3447, 0.8409], ["O", 0.3581, 0.6321, 0.7826], ["O", 0.5081, 0.589, 0.8805], ["O", 0.489, 0.2909, 0.8545], ["O", 0.2005, 0.3465, 0.961], ["Hf", 0.9965, 0.7973, 0.9337], ["O", 0.5413, 0.9999, 0.9576], ["Hf", 0.4617, 0.3356, 0.7301], ["O", 0.6355, 0.7828, 0.6467], ["Hf", 0.6823, 0.0416, 0.8271], ["O", 0.5223, 0.5185, 0.9576], ["O", 0.8189, 0.7623, 0.9089], ["Nd", 0.1223, 0.1515, 0.9267], ["O", 0.1487, 0.8137, 0.9618], ["Nd", 0.3355, 0.8644, 0.9316], ["O", 0.3353, 0.7678, 0.6949], ["O", 0.3442, 0.1723, 0.9587], ["Hf", 0.2893, 0.0647, 0.7632], ["Hf", 0.3845, 0.3827, 0.8668], ["O", 0.0093, 0.9709, 0.9593], ["O", 0.8459, 0.0588, 0.8508], ["Nd", 0.3814, 0.99, 0.6783], ["Nd", 0.0392, 0.1166, 0.8181], ["O", 0.3736, 0.8831, 0.8807], ["O", 0.6926, 0.3602, 0.6457], ["O", 0.8502, 0.1718, 0.6473], ["O", 0.5626, 0.9417, 0.7922], ["O", 0.0379, 0.4958, 0.9626], ["O", 0.7023, 0.8556, 0.962], ["O", 0.334, 0.2768, 0.7661], ["O", 0.0938, 0.0136, 0.7737], ["O", 0.277, 0.6342, 0.9061], ["Nd", 0.1828, 0.1804, 0.6735], ["Nd", 0.1471, 0.693, 0.725], ["O", 0.6358, 0.3895, 0.7058], ["O", 0.0937, 0.561, 0.802], ["O", 0.3537, 0.3182, 0.9088], ["O", 0.3302, 0.1367, 0.7178], ["Nd", 0.9398, 0.7033, 0.809], ["Hf", 0.6977, 0.3781, 0.8661], ["O", 0.5397, 0.2149, 0.7583], ["O", 0.2811, 0.8787, 0.7588], ["O", 0.3906, 0.439, 0.8234]]}, "structure_after_r2scan": {"lattice_angstrom": [[9.567, 5.524, 0.0], [-9.567, 5.524, 0.0], [0.0, 0.0, 46.299]], "sites_fractional": [["Ga", 0.9949, 0.497, 0.5982], ["Ga", 0.1649, 0.8369, 0.6077], ["Ga", 0.9949, 0.9948, 0.6094], ["Ga", 0.1621, 0.3329, 0.6087], ["Ga", 0.3347, 0.6683, 0.5978], ["Ga", 0.3317, 0.1619, 0.6088], ["Ga", 0.4901, 0.4973, 0.6073], ["Ga", 0.6617, 0.8259, 0.6086], ["Ga", 0.5002, 0.0002, 0.6083], ["Ga", 0.6625, 0.3333, 0.6079], ["Ga", 0.8311, 0.6665, 0.6025], ["Ga", 0.828, 0.1649, 0.6089], ["N", 0.1643, 0.6672, 0.5926], ["N", 0.3323, 0.9974, 0.5926], ["N", 0.1631, 0.1657, 0.5946], ["N", 0.3253, 0.4965, 0.5915], ["N", 0.5011, 0.8342, 0.5917], ["N", 0.4949, 0.3317, 0.5934], ["N", 0.6597, 0.6613, 0.5918], ["N", 0.8297, 0.9979, 0.5942], ["N", 0.6654, 0.1684, 0.5931], ["N", 0.8296, 0.4971, 0.5906], ["N", 0.0004, 0.8353, 0.5917], ["N", 0.9965, 0.3301, 0.5926], ["Ga", 0.1664, 0.6689, 0.5486], ["Ga", 0.3341, 0.0007, 0.5509], ["Ga", 0.1662, 0.1656, 0.5517], ["Ga", 0.3325, 0.497, 0.5493], ["Ga", 0.5036, 0.8368, 0.5495], ["Ga", 0.4989, 0.3325, 0.5511], ["Ga", 0.6647, 0.6663, 0.5502], ["Ga", 0.8334, 0.9996, 0.5516], ["Ga", 0.6668, 0.1672, 0.5511], ["Ga", 0.8302, 0.4989, 0.5487], ["Ga", 0.0009, 0.8354, 0.5501], ["Ga", 0.9995, 0.3298, 0.5498], ["N", 0.0, 0.5, 0.5361], ["N", 0.1667, 0.8333, 0.5361], ["N", 0.0, 0.0, 0.5361], ["N", 0.1667, 0.3333, 0.5361], ["N", 0.3333, 0.6667, 0.5361], ["N", 0.3333, 0.1667, 0.5361], ["N", 0.5, 0.5, 0.5361], ["N", 0.6667, 0.8333, 0.5361], ["N", 0.5, 0.0, 0.5361], ["N", 0.6667, 0.3333, 0.5361], ["N", 0.8333, 0.6667, 0.5361], ["N", 0.8333, 0.1667, 0.5361], ["Ga", 0.0, 0.5, 0.4938], ["Ga", 0.1667, 0.8333, 0.4938], ["Ga", 0.0, 0.0, 0.4938], ["Ga", 0.1667, 0.3333, 0.4938], ["Ga", 0.3333, 0.6667, 0.4938], ["Ga", 0.3333, 0.1667, 0.4938], ["Ga", 0.5, 0.5, 0.4938], ["Ga", 0.6667, 0.8333, 0.4938], ["Ga", 0.5, 0.0, 0.4938], ["Ga", 0.6667, 0.3333, 0.4938], ["Ga", 0.8333, 0.6667, 0.4938], ["Ga", 0.8333, 0.1667, 0.4938], ["N", 0.1667, 0.6667, 0.48], ["N", 0.3333, 1.0, 0.48], ["N", 0.1667, 0.1667, 0.48], ["N", 0.3333, 0.5, 0.48], ["N", 0.5, 0.8333, 0.48], ["N", 0.5, 0.3333, 0.48], ["N", 0.6667, 0.6667, 0.48], ["N", 0.8333, 1.0, 0.48], ["N", 0.6667, 0.1667, 0.48], ["N", 0.8333, 0.5, 0.48], ["N", 0.0, 0.8333, 0.48], ["N", 1.0, 0.3333, 0.48], ["Ga", 0.1667, 0.6667, 0.4377], ["Ga", 0.3333, 1.0, 0.4377], ["Ga", 0.1667, 0.1667, 0.4377], ["Ga", 0.3333, 0.5, 0.4377], ["Ga", 0.5, 0.8333, 0.4377], ["Ga", 0.5, 0.3333, 0.4377], ["Ga", 0.6667, 0.6667, 0.4377], ["Ga", 0.8333, 1.0, 0.4377], ["Ga", 0.6667, 0.1667, 0.4377], ["Ga", 0.8333, 0.5, 0.4377], ["Ga", 0.0, 0.8333, 0.4377], ["Ga", 1.0, 0.3333, 0.4377], ["N", 0.0, 0.5, 0.4239], ["N", 0.1667, 0.8333, 0.4239], ["N", 0.0, 0.0, 0.4239], ["N", 0.1667, 0.3333, 0.4239], ["N", 0.3333, 0.6667, 0.4239], ["N", 0.3333, 0.1667, 0.4239], ["N", 0.5, 0.5, 0.4239], ["N", 0.6667, 0.8333, 0.4239], ["N", 0.5, 0.0, 0.4239], ["N", 0.6667, 0.3333, 0.4239], ["N", 0.8333, 0.6667, 0.4239], ["N", 0.8333, 0.1667, 0.4239], ["Ga", 0.0, 0.5, 0.3816], ["Ga", 0.1667, 0.8333, 0.3816], ["Ga", 0.0, 0.0, 0.3816], ["Ga", 0.1667, 0.3333, 0.3816], ["Ga", 0.3333, 0.6667, 0.3816], ["Ga", 0.3333, 0.1667, 0.3816], ["Ga", 0.5, 0.5, 0.3816], ["Ga", 0.6667, 0.8333, 0.3816], ["Ga", 0.5, 0.0, 0.3816], ["Ga", 0.6667, 0.3333, 0.3816], ["Ga", 0.8333, 0.6667, 0.3816], ["Ga", 0.8333, 0.1667, 0.3816], ["N", 0.1667, 0.6667, 0.3678], ["N", 0.3333, 1.0, 0.3678], ["N", 0.1667, 0.1667, 0.3678], ["N", 0.3333, 0.5, 0.3678], ["N", 0.5, 0.8333, 0.3678], ["N", 0.5, 0.3333, 0.3678], ["N", 0.6667, 0.6667, 0.3678], ["N", 0.8333, 1.0, 0.3678], ["N", 0.6667, 0.1667, 0.3678], ["N", 0.8333, 0.5, 0.3678], ["N", 0.0, 0.8333, 0.3678], ["N", 1.0, 0.3333, 0.3678], ["H", 0.3333, 1.0, 0.3458], ["H", 0.1667, 0.1667, 0.3458], ["H", 0.3333, 0.5, 0.3458], ["H", 0.5, 0.8333, 0.3458], ["H", 0.6667, 0.6667, 0.3458], ["H", 0.6667, 0.1667, 0.3458], ["H", 0.8333, 0.5, 0.3458], ["H", 0.0, 0.8333, 0.3458], ["H", 1.0, 0.3333, 0.3458], ["Ga", 0.0075, 0.502, 0.0013], ["Ga", 0.165, 0.832, 0.0003], ["Ga", 0.0017, 0.9966, 0.9978], ["Ga", 0.1712, 0.3322, 0.0003], ["Ga", 0.3374, 0.6711, 0.0005], ["Ga", 0.3345, 0.165, 0.9982], ["Ga", 0.5021, 0.5037, 0.9999], ["Ga", 0.6736, 0.8402, 0.0018], ["Ga", 0.5088, 0.0033, 0.9968], ["Ga", 0.667, 0.3336, 0.0009], ["Ga", 0.8327, 0.6678, 0.9995], ["Ga", 0.8379, 0.1715, 0.9995], ["N", 0.1706, 0.6693, 0.0147], ["N", 0.3385, 0.0001, 0.0119], ["N", 0.1686, 0.164, 0.013], ["N", 0.3368, 0.5025, 0.0137], ["N", 0.5047, 0.8375, 0.0136], ["N", 0.4995, 0.3356, 0.0134], ["N", 0.6671, 0.6685, 0.0139], ["N", 0.8409, 0.006, 0.0137], ["N", 0.6688, 0.1679, 0.0136], ["N", 0.8373, 0.5019, 0.013], ["N", 0.999, 0.8318, 0.0142], ["N", 0.0051, 0.3339, 0.0142], ["Ga", 0.1672, 0.6673, 0.0563], ["Ga", 0.3348, 0.0003, 0.0549], ["Ga", 0.1666, 0.1657, 0.0553], ["Ga", 0.3338, 0.5004, 0.0559], ["Ga", 0.5004, 0.8345, 0.0558], ["Ga", 0.4992, 0.3334, 0.0557], ["Ga", 0.6666, 0.6667, 0.0561], ["Ga", 0.8355, 0.0016, 0.0558], ["Ga", 0.6664, 0.1659, 0.0557], ["Ga", 0.8341, 0.5007, 0.0557], ["Ga", 0.9998, 0.8335, 0.0559], ["Ga", 0.0005, 0.3329, 0.0561], ["N", 0.0, 0.5, 0.0699], ["N", 0.1667, 0.8333, 0.0699], ["N", 0.0, 0.0, 0.0699], ["N", 0.1667, 0.3333, 0.0699], ["N", 0.3333, 0.6667, 0.0699], ["N", 0.3333, 0.1667, 0.0699], ["N", 0.5, 0.5, 0.0699], ["N", 0.6667, 0.8333, 0.0699], ["N", 0.5, 0.0, 0.0699], ["N", 0.6667, 0.3333, 0.0699], ["N", 0.8333, 0.6667, 0.0699], ["N", 0.8333, 0.1667, 0.0699], ["Ga", 0.0, 0.5, 0.1122], ["Ga", 0.1667, 0.8333, 0.1122], ["Ga", 0.0, 0.0, 0.1122], ["Ga", 0.1667, 0.3333, 0.1122], ["Ga", 0.3333, 0.6667, 0.1122], ["Ga", 0.3333, 0.1667, 0.1122], ["Ga", 0.5, 0.5, 0.1122], ["Ga", 0.6667, 0.8333, 0.1122], ["Ga", 0.5, 0.0, 0.1122], ["Ga", 0.6667, 0.3333, 0.1122], ["Ga", 0.8333, 0.6667, 0.1122], ["Ga", 0.8333, 0.1667, 0.1122], ["N", 0.1667, 0.6667, 0.126], ["N", 0.3333, 1.0, 0.126], ["N", 0.1667, 0.1667, 0.126], ["N", 0.3333, 0.5, 0.126], ["N", 0.5, 0.8333, 0.126], ["N", 0.5, 0.3333, 0.126], ["N", 0.6667, 0.6667, 0.126], ["N", 0.8333, 1.0, 0.126], ["N", 0.6667, 0.1667, 0.126], ["N", 0.8333, 0.5, 0.126], ["N", 0.0, 0.8333, 0.126], ["N", 1.0, 0.3333, 0.126], ["Ga", 0.1667, 0.6667, 0.1683], ["Ga", 0.3333, 1.0, 0.1683], ["Ga", 0.1667, 0.1667, 0.1683], ["Ga", 0.3333, 0.5, 0.1683], ["Ga", 0.5, 0.8333, 0.1683], ["Ga", 0.5, 0.3333, 0.1683], ["Ga", 0.6667, 0.6667, 0.1683], ["Ga", 0.8333, 1.0, 0.1683], ["Ga", 0.6667, 0.1667, 0.1683], ["Ga", 0.8333, 0.5, 0.1683], ["Ga", 0.0, 0.8333, 0.1683], ["Ga", 1.0, 0.3333, 0.1683], ["N", 0.0, 0.5, 0.1821], ["N", 0.1667, 0.8333, 0.1821], ["N", 0.0, 0.0, 0.1821], ["N", 0.1667, 0.3333, 0.1821], ["N", 0.3333, 0.6667, 0.1821], ["N", 0.3333, 0.1667, 0.1821], ["N", 0.5, 0.5, 0.1821], ["N", 0.6667, 0.8333, 0.1821], ["N", 0.5, 0.0, 0.1821], ["N", 0.6667, 0.3333, 0.1821], ["N", 0.8333, 0.6667, 0.1821], ["N", 0.8333, 0.1667, 0.1821], ["Ga", 0.0, 0.5, 0.2244], ["Ga", 0.1667, 0.8333, 0.2244], ["Ga", 0.0, 0.0, 0.2244], ["Ga", 0.1667, 0.3333, 0.2244], ["Ga", 0.3333, 0.6667, 0.2244], ["Ga", 0.3333, 0.1667, 0.2244], ["Ga", 0.5, 0.5, 0.2244], ["Ga", 0.6667, 0.8333, 0.2244], ["Ga", 0.5, 0.0, 0.2244], ["Ga", 0.6667, 0.3333, 0.2244], ["Ga", 0.8333, 0.6667, 0.2244], ["Ga", 0.8333, 0.1667, 0.2244], ["N", 0.1667, 0.6667, 0.2382], ["N", 0.3333, 1.0, 0.2382], ["N", 0.1667, 0.1667, 0.2382], ["N", 0.3333, 0.5, 0.2382], ["N", 0.5, 0.8333, 0.2382], ["N", 0.5, 0.3333, 0.2382], ["N", 0.6667, 0.6667, 0.2382], ["N", 0.8333, 1.0, 0.2382], ["N", 0.6667, 0.1667, 0.2382], ["N", 0.8333, 0.5, 0.2382], ["N", 0.0, 0.8333, 0.2382], ["N", 1.0, 0.3333, 0.2382], ["H", 0.3333, 1.0, 0.2602], ["H", 0.1667, 0.1667, 0.2602], ["H", 0.3333, 0.5, 0.2602], ["H", 0.5, 0.8333, 0.2602], ["H", 0.6667, 0.6667, 0.2602], ["H", 0.6667, 0.1667, 0.2602], ["H", 0.8333, 0.5, 0.2602], ["H", 0.0, 0.8333, 0.2602], ["H", 1.0, 0.3333, 0.2602], ["O", 0.703, 0.8868, 0.7462], ["O", 0.8794, 0.3968, 0.8797], ["O", 0.7259, 0.732, 0.8115], ["Nd", 0.1145, 0.2992, 0.7397], ["O", 0.1766, 0.1928, 0.8634], ["O", 0.1046, 0.8739, 0.7052], ["O", 0.9906, 0.9774, 0.6496], ["O", 0.8911, 0.0643, 0.908], ["O", 0.5674, 0.5014, 0.759], ["O", 0.7131, 0.2362, 0.8363], ["Nd", 0.7738, 0.8144, 0.8604], ["Nd", 0.6526, 0.5556, 0.6699], ["O", 0.9906, 0.918, 0.8387], ["O", 0.9891, 0.1044, 0.71], ["Nd", 0.0792, 0.6095, 0.8704], ["O", 0.822, 0.59, 0.8543], ["Hf", 0.2085, 0.4856, 0.8129], ["Hf", 0.9792, 0.7773, 0.6719], ["O", 0.4569, 0.5022, 0.6459], ["O", 0.1355, 0.7869, 0.837], ["O", 0.5068, 0.9864, 0.6465], ["O", 0.3266, 0.3921, 0.7063], ["Hf", 0.9131, 0.2248, 0.8795], ["O", 0.1364, 0.9497, 0.9072], ["Nd", 0.7978, 0.323, 0.6802], ["Nd", 0.7678, 0.9805, 0.6771], ["O", 0.5802, 0.8537, 0.8475], ["O", 0.2818, 0.6352, 0.8447], ["O", 0.8456, 0.3227, 0.7571], ["Nd", 0.6656, 0.0838, 0.7526], ["O", 0.3302, 0.6695, 0.9608], ["O", 0.6536, 0.3383, 0.9615], ["Nd", 0.2892, 0.5452, 0.6785], ["O", 0.643, 0.3918, 0.9051], ["O", 0.8174, 0.1284, 0.7962], ["Nd", 0.4909, 0.3291, 0.7995], ["O", 0.3188, 0.078, 0.8062], ["O", 0.5817, 0.8206, 0.9115], ["Nd", 0.9145, 0.8893, 0.7365], ["O", 0.1106, 0.4653, 0.7114], ["Hf", 0.4979, 0.341, 0.938], ["O", 0.1595, 0.351, 0.6481], ["Nd", 0.216, 0.9943, 0.8599], ["O", 0.8297, 0.1808, 0.9599], ["Nd", 0.7654, 0.4798, 0.7478], ["Nd", 0.3052, 0.8135, 0.8042], ["Hf", 0.6563, 0.7053, 0.9357], ["O", 0.9986, 0.6386, 0.9147], ["O", 0.0642, 0.348, 0.9085], ["Nd", 0.5738, 0.7099, 0.7779], ["O", 0.7263, 0.1641, 0.9029], ["O", 0.757, 0.4398, 0.7985], ["Hf", 0.183, 0.4956, 0.9396], ["O", 0.8121, 0.6764, 0.9598], ["O", 0.9246, 0.5866, 0.6932], ["Nd", 0.8355, 0.3889, 0.9308], ["O", 0.841, 0.6582, 0.641], ["O", 0.8114, 0.7777, 0.6928], ["O", 0.3212, 0.1344, 0.6478], ["O", 0.0746, 0.3317, 0.786], ["O", 0.1543, 0.8214, 0.647], ["Hf", 0.4309, 0.7385, 0.8765], ["Hf", 0.8876, 0.35, 0.8007], ["Hf", 0.717, 0.0264, 0.9321], ["O", 0.9273, 0.6992, 0.7577], ["O", 0.682, 0.1121, 0.7036], ["O", 0.0255, 0.338, 0.8407], ["O", 0.3335, 0.631, 0.7843], ["O", 0.4797, 0.5801, 0.8769], ["O", 0.5018, 0.3212, 0.8511], ["O", 0.1941, 0.3426, 0.9604], ["Hf", 0.9888, 0.7972, 0.9331], ["O", 0.5298, 0.9953, 0.9565], ["Hf", 0.4414, 0.326, 0.7289], ["O", 0.6482, 0.8012, 0.6471], ["Hf", 0.6753, 0.0427, 0.8273], ["O", 0.5197, 0.5166, 0.957], ["O", 0.8091, 0.761, 0.9083], ["Nd", 0.1243, 0.1527, 0.925], ["O", 0.1446, 0.8143, 0.961], ["Nd", 0.3271, 0.8561, 0.9312], ["O", 0.3056, 0.7521, 0.6954], ["O", 0.3464, 0.177, 0.9582], ["Hf", 0.2663, 0.0596, 0.7638], ["Hf", 0.3683, 0.3759, 0.866], ["O", 0.0105, 0.9773, 0.9587], ["O", 0.8425, 0.0586, 0.8501], ["Nd", 0.3534, 0.9725, 0.6787], ["Nd", 0.0393, 0.1317, 0.8183], ["O", 0.3592, 0.8842, 0.8807], ["O", 0.6804, 0.3667, 0.6465], ["O", 0.8384, 0.1809, 0.6484], ["O", 0.5409, 0.9464, 0.7943], ["O", 0.0289, 0.4905, 0.9617], ["O", 0.6989, 0.8596, 0.9618], ["O", 0.3049, 0.2736, 0.7633], ["O", 0.0726, 0.0251, 0.7721], ["O", 0.2621, 0.6353, 0.9057], ["Nd", 0.1727, 0.1722, 0.6746], ["Nd", 0.1223, 0.6828, 0.726], ["O", 0.6228, 0.3933, 0.7063], ["O", 0.0492, 0.549, 0.8055], ["O", 0.3555, 0.3153, 0.9079], ["O", 0.314, 0.1303, 0.7152], ["Nd", 0.9245, 0.7029, 0.8096], ["Hf", 0.7079, 0.3946, 0.8641], ["O", 0.5064, 0.207, 0.7584], ["O", 0.2478, 0.8686, 0.7608], ["O", 0.3282, 0.4001, 0.8227]]}, "definitions": "The barrier for holes is the channel's valence edge less the insulator's, and that for electrons is the insulator's conduction edge less the channel's. By our own rule, the glass's valence edge passes over one filled level for every 20 anions, which in oxides usually puts it 0.2 to 0.7 eV under the highest, and with nitrogen can put it further. Its conduction edge passes over up to as many empty levels that are spread over fewer than ten atoms.", "run_times": ["r²SCAN and HSE06 on the channel's crystal in our DFT code (4 atoms): 11 s on 16 vCPUs (Intel Xeon).", "melt, quench and vibrations of the glass with PET-MAD, 6 runs (100 atoms): 715 to 1,890 s each on 4 vCPUs (AMD EPYC, Intel Xeon).", "r²SCAN relaxation of the glass in our DFT code, 6 runs (100 atoms): 227 to 576 s each on 16 vCPUs (AMD EPYC, Intel Xeon).", "levels of the glass in our DFT code, once with HSE06 and twice with dielectric-dependent PBE0, 6 runs (100 atoms): 357 to 734 s each on 16 vCPUs (AMD EPYC, Intel Xeon).", "melt and quench of the insulator on the channel with PET-MAD, 10 runs (277 atoms): 622 to 1,623 s each on 16 vCPUs (AMD EPYC, Intel Xeon).", "r²SCAN relaxation of the stack in our DFT code, 10 runs (367 atoms): 626 to 1,255 s each on 16 vCPUs (AMD EPYC, Intel Xeon)."]}